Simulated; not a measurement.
{"formula": "Ag2CuCdBr6", "space_group": "P1", "property": "relaxed structure and formation energy", "method": {"name": "r²SCAN+rVV10", "program": "dft"}, "notes": ["The hull is built from a list of measured and predicted phases of these elements, in the same method. Most of those were relaxed by a learned potential and then loosely by DFT, which in a few left the potential's cell as it was.", "In our tests the cohesive energies of 22 transition metals missed by 0.4 eV per atom on average, and a compound carries its elements' errors in proportion.", "A label such as Ag1 counts that element's sites, in the structure's order.", "Our list of phases has no other structure of this formula, so none was compared.", "r²SCAN binds monovalent Cu in halides too weakly against divalent Cu and the metal, by 0.3 to 0.5 eV for each Cu atom in our tests against measurement. So it makes the real CuCl, CuBr and CuI unstable, and halides with less Cu too stable.", "Its gap is called direct or indirect in the zone of the magnetic cell, which is twice as large as the crystal's primitive cell and folds its bands.", "Without a U, the gap in r²SCAN+rVV10 of a compound with moments on an open d shell can be several times too narrow.", "r²SCAN+rVV10 can choose the wrong magnetic order, or give one to a crystal that really has none."], "values": {"formation_energy_eV_per_atom": -0.556, "energy_above_hull_meV_per_atom": 59, "cohesive_energy_eV_per_atom": 2.62, "band_gap_eV": 0.29, "gap_is_direct": false, "least_direct_gap_eV": 0.38, "density_g_per_cm3": 5.61, "volume_Å3_per_atom": 25.76, "magnetic_order": "antiferromagnetic", "kind_of_order_is_decided_in_this_method": true, "net_moment_μB_per_formula_unit": 0.0, "dimensions_of_bonding": 3, "is_polar": true, "nearest_neighbours_Å": {"Cu–Br": 2.45, "Cd–Br": 2.65, "Ag–Br": 2.68}, "neighbours": {"Ag1 and Ag2": "6 Br at 2.68 to 3.33 Å [AgBr₆ octahedron, uneven bonds, angles 71 to 109°]", "Cu": "6 Br (4 at 2.45 to 2.51 and 2 at 2.90 to 2.98 Å) [CuBr₆ octahedron, uneven bonds, angles 86 to 94°]", "Cd": "6 Br at 2.65 to 2.88 Å [CdBr₆ octahedron, angles 85 to 97°]", "Br1, Br2 and Br3": "1 Cu at 2.47 to 2.51 Å, 2 Ag at 2.72 to 3.01 Å and 1 Cd at 2.80 to 2.88 Å", "Br4 and Br5": "1 Cd at 2.65 to 2.69 Å, 2 Ag at 2.68 to 2.92 Å and 1 Cu at 2.90 to 2.98 Å", "Br6": "1 Cu at 2.45 Å, 2 Ag at 2.71 and 3.33 Å and 1 Cd at 2.87 Å"}, "shortest_distances_of_other_pairs_Å": {"Ag–Cu": 3.7, "Ag–Cd": 3.72}, "lowest_mixture_of_other_formulas": [{"formula": "AgBr", "space_group": "Fm-3m", "share_of_atoms": 0.4, "formation_energy_eV_per_atom": -0.436, "structure_is_from": "the Materials Project"}, {"formula": "CdBr2", "space_group": "P6_3mc", "share_of_atoms": 0.3, "formation_energy_eV_per_atom": -1.048, "structure_is_from": "the Materials Project"}, {"formula": "CuBr2", "space_group": "C2/m", "share_of_atoms": 0.3, "formation_energy_eV_per_atom": -0.422, "structure_is_from": "the Materials Project"}], "energy_above_that_mixture_meV_per_atom": 59}, "structure": {"cell": {"a": 6.818, "b": 6.844, "c": 7.183, "alpha": 62.46, "beta": 89.92, "gamma": 63.72}, "sites": [["Ag", "1a", 0, 0, 0], ["Ag", "1a", 0.4813, 0.0255, 0.5002], ["Cu", "1a", 0.191, 0.5962, 0.5993], ["Cd", "1a", 0.6868, 0.6024, 0.1007], ["Br", "1a", 0.0865, 0.4833, 0.348], ["Br", "1a", 0.2856, 0.746, 0.8204], ["Br", "1a", 0.4131, 0.7541, 0.3523], ["Br", "1a", 0.5828, 0.0891, 0.8421], ["Br", "1a", 0.7973, 0.118, 0.3197], ["Br", "1a", 0.949, 0.4713, 0.8221]], "relaxed_in": "r²SCAN+rVV10", "before_relaxation": {"source": "a calculated one from the Alexandria database", "space_group": "P1", "cell": {"a": 6.894, "b": 7.011, "c": 7.323, "alpha": 63.5, "beta": 89.2, "gamma": 65.43}, "sites": [["Ag", "1a", 0, 0, 0], ["Ag", "1a", 0.4494, 0.0533, 0.4841], ["Cu", "1a", 0.1706, 0.6199, 0.5753], ["Cd", "1a", 0.68, 0.6091, 0.0801], ["Br", "1a", 0.0749, 0.5007, 0.3307], ["Br", "1a", 0.2673, 0.7728, 0.7878], ["Br", "1a", 0.395, 0.7779, 0.3279], ["Br", "1a", 0.6016, 0.0643, 0.8292], ["Br", "1a", 0.759, 0.1516, 0.2826], ["Br", "1a", 0.9595, 0.4576, 0.8176]]}}, "notes_on_the_results": {"notes": ["DFT reaches this structure both by itself and after a learned potential has taken the relaxation's first steps. No distortion of lower symmetry was looked for, except any that an order of spins or orbitals brings, so the crystal may be unstable against one.", "Through its 6 Br, Ag1 shares a face with 1 Cu, edges with 3 Cd, and corners with 6 Ag (Ag–Br–Ag 116 to 128°) and 3 Cu. Through its 6 Br, Ag2 shares a face with 1 Cd, edges with 3 Cu, and corners with 6 Ag (Ag–Br–Ag 116 to 128°) and 3 Cd. Through its 6 Br, Cu shares a face with 1 Ag, edges with 3 Ag, and corners with 3 Ag and 6 Cd. Through its 6 Br, Cd shares a face with 1 Ag, edges with 3 Ag, and corners with 3 Ag and 6 Cu.", "The formation energy is relative to fcc Ag, fcc Cu, hcp Cd and solid Br₂."], "on_the_method": {"known_error": "On compounds with a large volume per atom in our tests, it missed measured formation enthalpies by 0.06 eV per atom and volumes by 1.7% on average. Its competing phases and elements may have used any of our builds. Put on one zero, their energies agreed within 0.13 meV per atom in nine of ten, but about one magnetic run in fifty ended in another state."}}, "run_times": {"relaxation_and_ground_state": ["The learned potential PET-MAD, first guess at the structure, which DFT may not use (10 atoms): 14 s on 4 vCPUs (AMD EPYC).", "r²SCAN+rVV10 single point, 26 runs: from 6 s (10 atoms, 5×5×5 k-mesh, light settings) to 44 s (20 atoms, 192 k-points, spin-polarised) on 16 vCPUs (AMD EPYC), summing to 6.6 min.", "r²SCAN+rVV10 relaxation, 3 runs (10 atoms, spin-polarised): from 11 s (36 k-points, 6 steps) to 38 s (180 k-points, 6 steps) on 16 vCPUs (AMD EPYC), summing to 60 s.", "r²SCAN+rVV10 single point with band energies, 3 runs (20 atoms, 192 k-points, spin-polarised): from 53 s (bands at 15 k-points) to 90 s (bands at 145 k-points) on 16 vCPUs (AMD EPYC), summing to 3.5 min.", "Together these used 3.0 vCPU-hours."]}}